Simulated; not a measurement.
{"formula": "CuGaTeSe", "space_group": "Cc", "property": "point defect", "of": {"defect": "Te on Se's site"}, "method": {"name": "r²SCAN+rVV10 supercell at one k-point, searched from several starting structures in PBEsol, corrected for its size, and set against HSE06's band edges", "program": "VASP 6.6.1, with our DFT code for the band edges and the permittivity, and pydefect 0.10.1 for the correction"}, "notes": ["Charges from +2 to −2 were calculated, in a supercell of 48 atoms whose images lie 10.8 Å apart. There, at one mean-value k-point, away from Γ, VASP relaxed 15 defect structures with PBEsol, and then, with r²SCAN+rVV10, the best at each charge that the defect held. A relaxation stops, often at its first step in the second functional, once it is predicted to gain under 4 meV more in the first or 8 meV in the second, and that gain is counted. One that runs out of steps may have up to 50 meV left. The size correction (after Kumagai and Oba) uses a static permittivity of 12.4 to 13.5 by axis.", "An electron that might trap itself beside it wasn't sought. Only the nearest neighbours are listed, so longer bonds may be left out.", "The remaining notes are on the crystal's structure and ground state.", "r²SCAN+rVV10 puts Cu's and Ag's filled d levels too high, so such a compound's gap is typically 0.6 to 1.1 eV too narrow, and can close."], "values": {"host_band_gap_eV": 1.36, "stable_charges": [0], "transition_levels": [], "formation_energy_with_fermi_level_at_valence_band_top_eV": {"0": 0.04}, "formation_energy_with_fermi_level_in_mid_gap_eV": 0.04, "growth_for_these_energies": {"favours_the_defect": "most", "chemical_potentials_from_elements_at_0_K_eV": {"Te": 0.0, "Se": -0.48}, "in_equilibrium_with": ["the phases into which the crystal would decompose, in its place", "solid CuGaSe₂ from the Materials Project", "solid CuGaTe₂ from the Materials Project"]}}, "structure": {"cell": {"a": 8.189, "b": 8.187, "c": 7.026, "beta": 125.01}, "sites": [["Cu", "4a", 0, 0.138, 0], ["Ga", "4a", 0.0242, 0.3854, 0.4995], ["Te", "4a", 0.1337, 0.1195, 0.7503], ["Se", "4a", 0.1417, 0.3725, 0.2492]], "relaxed_in": "r²SCAN+rVV10", "starting_structure": "a calculated one from the Open Quantum Materials Database"}, "ground_state": {"method": "r²SCAN+rVV10", "program": "our DFT code", "energy_above_hull_meV_per_atom": 14, "magnetic_order": "none"}, "notes_on_the_results": {"notes": ["Aligned by the mean electrostatic potential, HSE06's valence-band top lies 0.47 eV below r²SCAN+rVV10's, and its conduction-band bottom 0.23 eV above r²SCAN+rVV10's, whose gap is 0.67 eV with the supercell's settings. These values leave out spin–orbit coupling, which narrows the ground state's gap by 0.08 eV. Unless it is said below, a deep level stays put while those edges move, so its depth changes by that edge's shift.", "The defect is neutral at every Fermi level, with no level in the gap.", "At a charge of 0, it has 2 Cu at 2.53 Å and 2 Ga at 2.59 Å, where Se had 2 Cu at 2.40 Å and 2 Ga at 2.45 Å.", "These energies put the crystal 14 meV per atom above its competing phases of other formulas, which is within the functional's error, so it is taken as level with them, which narrows the chemical potentials' range or fixes them."], "on_the_method": {"known_error": "This sort of defect wasn't checked systematically, but donors' levels deeper than 0.1 eV were 0.4 eV from measured ones on average, and anion vacancies' 0.6 eV; formation energies were 0.5 eV off for Schottky and Frenkel pairs, nearly all in halides, and a like calculation of neutral oxygen vacancies was 0.8 eV off."}}, "run_times": {"this_property": ["Our DFT code, r²SCAN single point, 2 runs (8 atoms): 7 s (60 k-points) and 16 s (200 k-points) on 4 vCPUs (AMD EPYC).", "Our DFT code, r²SCAN single point with band energies (8 atoms, 128 k-points, bands at 172 k-points): 19 s on 16 vCPUs (AMD EPYC).", "Our DFT code, r²SCAN single point with band energies (8 atoms, 128 k-points, bands at 5 k-points): 12 s on 4 vCPUs (AMD EPYC).", "Our DFT code, HSE06 single point with band energies (8 atoms, 75 k-points, bands at 2 k-points): 2.0 min on 16 vCPUs (AMD EPYC).", "Our DFT code, r²SCAN single point with band energies (8 atoms, 100 k-points, bands at 4 k-points): 14 s on 4 vCPUs (AMD EPYC).", "Our DFT code, r²SCAN DFPT Γ-point phonons, permittivity and Born charges with their ground state (8 atoms, 200 k-points, further k-points of its own for the field's response): 4.8 min on 16 vCPUs (AMD EPYC).", "pydefect, finite-size charge corrections, 12 runs: 2 to 3 s each on 4 vCPUs (AMD EPYC), summing to 31 s.", "Its runs, timed or not, include those on the perfect crystal, and any on an element, but not those behind its hull of competing phases."]}}